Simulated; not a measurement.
{"material": "amorphous SiO₂/largely crystalline HfO₂ with an oxide layer of 50% P and 50% W", "family": "dipole layers between amorphous silica and largely crystalline hafnia", "design": {"dopant": "W", "codopant": "P", "share": 50}, "added_cations_1e14_per_cm2": {"P": 3.63, "W": 3.63}, "method": "Learned potentials made this structure. NEP89 quenched the two films, and PET-MAD relaxed them, and then, with every mass set to 25 u, melted the middle of the stack at 5000 K, held it at 3200 K for 4.5 ps, cooled it to 1400 K in 9 ps and then to 100 K, and relaxed it. r²SCAN at 500 eV (PAW, Γ point, dipole correction) then relaxed it for up to 12 steps, towards 0.12 eV/Å. Atoms tagged 0 stayed where the potentials put them, and those tagged 2 moved as one body. The undoped stacks' and crystalline oxides' values were calculated beforehand in the DFT code, with the same PAW files. A threshold shift is the vacuum step of a blank, which is the same stack with a layer of HfO₂, less this stack's. In trials with P alone, no chain of bonds joined the silica to the hafnia in 3 of 16 cells. The shift of such a cell is that of two separate faces with the oxide between them, and not of a bonded gate stack.", "check_against_measurements": "This method missed its check: for six elements, differences between mean shifts were 0.32 V off, where 0.25 was allowed and predicting no change gives 0.44. That supports a large change's direction, and not its size. The other quantities are unchecked. No measured shift was compared for P. No measured shift was compared for W.", "limits": "There is no silicon channel, gate metal or fixed charge, and the layer was put at the interface by hand. The potentials have no explicit long-range electrostatics. PET-MAD's energies favour large dipoles more than r²SCAN's do, so it probably exaggerates differences between layers. The slab's free faces can set its gap. The melt's height is fixed by an assumed volume for each oxide, which the added thickness mostly repeats.", "note": "This is one small glass. Its step scatters from glass to glass by 0.6 to 1.2 V, depending on the layer, so only the mean of many is a prediction. A state's shares are as the DFT code divides it among the atoms, and another division would give other shares.", "zero_of_the_shifts": "The blank only adds HfO₂ to HfO₂, which should shift nothing, yet its vacuum step lies 0.26 ± 0.05 V from that of the stack with no layer, for an unknown cause. So the zero of these shifts is unsure by about that much, and those from the blank were mostly more negative than the measured ones.", "threshold_shift_of_all_cells_V": {"mean": -0.335, "standard_error": 0.097, "cells": 124, "mean_from_the_stack_with_no_layer": -0.058}, "r2SCAN": {"vacuum_step_hafnia_less_silica_eV": -1.781, "slab_gap_eV": 2.736, "highest_filled_state_shares": {"O": 0.95, "Si": 0.0, "Hf": 0.05, "W": 0.0, "P": 0.0}, "lowest_empty_state_shares": {"O": 0.39, "Si": 0.01, "Hf": 0.04, "W": 0.56, "P": 0.0}, "threshold_shift_V": 0.28, "largest_force_left_eV_per_angstrom": 0.071, "dopants": {"P": {"effective_coordination_number": 3.96, "oxygen_bond_angstrom": 1.539, "share_of_its_oxygens_on_Si": 0.19, "share_of_its_oxygens_on_Hf": 0.62}, "W": {"effective_coordination_number": 4.32, "oxygen_bond_angstrom": 1.821, "share_of_its_oxygens_on_Si": 0.22, "share_of_its_oxygens_on_Hf": 0.33}}, "Si_O_Si_bridges": 45, "oxygens_on_one_Si": 7, "O_O_bonds": 0}, "structure_from_the_learned_potentials": {"cell_angstrom": [10.5, 10.5, 31.0], "elements": "O Si O O O O Si O O O Si O O O Si O O Si O Si O Si O O O Si O Si Si O Si Si O O O O Si O O O O O Si O O O O O Si Si Si Si O O O O O O O O Si O O Si Si Si O O Si O Si O O Hf O Hf Hf Hf Hf O Hf O Hf Hf O O Hf O Hf O Hf O Hf O O Hf O O O Hf O Hf O O O O O O O O O O Hf O O O O O O O O O O O Hf Hf Hf O Hf O O Hf O O O O Hf O Hf O Hf O O O O O O O O W O O O O O O O O O W O P O P O P O W O O P O O W", "tags": "010100001001101001000101011101000010001111011110110101011011111010010011112211221221121212112222111112212221122121222111122212211112121112222121111111111111111111111111111111", "positions_angstrom": [[2.121, 7.28, 5.451], [6.778, 8.476, 10.083], [10.264, 1.556, 8.186], [1.997, 0.489, 16.488], [2.691, 8.242, 7.94], [8.355, 8.876, 7.006], [4.831, 10.38, 6.335], [0.05, 10.174, 6.225], [5.659, 2.75, 13.279], [6.27, 8.581, 8.573], [0.687, 0.964, 6.962], [3.038, 8.987, 11.26], [1.489, 2.649, 10.101], [10.127, 7.461, 5.822], [1.846, 7.915, 11.497], [0.096, 8.623, 8.238], [5.405, 4.219, 6.601], [6.074, 5.551, 10.266], [1.073, 3.748, 7.791], [0.381, 2.865, 8.945], [3.674, 9.359, 5.756], [8.166, 3.162, 10.726], [3.021, 3.514, 5.928], [8.065, 9.404, 10.4], [0.8, 4.905, 5.467], [4.09, 6.464, 12.655], [6.989, 5.013, 14.115], [4.319, 1.846, 13.14], [0.868, 6.426, 6.035], [5.007, 5.695, 11.551], [1.425, 3.586, 6.216], [3.498, 0.993, 8.557], [4.831, 1.484, 5.861], [4.603, 10.494, 7.927], [7.72, 1.568, 10.652], [6.742, 6.724, 6.844], [9.913, 8.779, 6.776], [4.023, 2.496, 8.159], [3.358, 0.862, 10.124], [3.492, 1.611, 14.537], [9.75, 0.382, 11.811], [8.166, 3.445, 12.34], [6.857, 8.356, 7.087], [6.999, 6.894, 10.413], [2.552, 6.608, 12.182], [9.526, 3.404, 9.822], [3.346, 2.576, 12.06], [1.055, 6.288, 7.653], [2.649, 0.292, 14.989], [7.108, 3.468, 13.589], [1.317, 7.613, 8.543], [0.427, 10.224, 12.798], [0.813, 2.128, 5.812], [0.664, 8.657, 12.28], [2.126, 0.716, 7.705], [7.44, 10.31, 12.802], [4.587, 0.305, 12.635], [6.137, 9.443, 6.091], [1.544, 0.67, 11.954], [1.338, 7.313, 10.098], [4.432, 9.362, 11.962], [6.982, 4.205, 10.252], [7.752, 2.591, 14.792], [5.452, 5.758, 7.214], [8.241, 0.198, 11.371], [3.242, 7.932, 6.423], [4.287, 6.706, 6.607], [5.594, 9.144, 10.918], [4.372, 2.923, 6.616], [5.309, 5.519, 8.821], [2.348, 1.709, 11.098], [7.793, 8.093, 13.993], [1.389, 0.896, 18.834], [7.772, 6.454, 15.219], [2.6, 3.38, 23.528], [4.35, 4.794, 24.014], [4.428, 2.433, 18.502], [9.632, 2.11, 21.51], [4.35, 10.041, 24.027], [6.105, 5.906, 23.734], [6.25, 7.736, 21.584], [9.599, 3.376, 23.532], [0.85, 4.792, 24.014], [2.349, 7.88, 21.531], [8.56, 1.314, 16.775], [2.6, 0.654, 23.731], [9.58, 5.559, 20.992], [4.349, 8.668, 25.499], [9.558, 8.928, 21.156], [7.846, 3.419, 25.487], [4.419, 8.927, 18.62], [5.835, 7.359, 15.573], [9.601, 2.126, 25.116], [2.599, 8.628, 23.544], [4.347, 3.422, 25.485], [0.851, 10.04, 24.027], [9.595, 0.357, 20.674], [0.829, 4.812, 21.93], [1.157, 9.676, 21.825], [2.465, 3.718, 21.455], [5.784, 5.607, 20.537], [7.852, 4.792, 24.017], [0.85, 6.226, 25.545], [8.239, 7.212, 21.293], [4.351, 0.983, 25.544], [6.097, 3.382, 23.53], [6.098, 8.629, 23.544], [1.248, 1.974, 21.6], [7.891, 4.747, 21.96], [0.851, 0.982, 25.546], [0.853, 3.42, 25.485], [8.264, 7.254, 17.11], [2.601, 7.373, 25.123], [4.373, 4.11, 22.028], [7.856, 6.226, 25.547], [9.6, 0.649, 23.736], [6.102, 0.654, 23.733], [0.418, 7.258, 21.139], [4.163, 0.43, 19.001], [5.818, 2.386, 20.005], [10.37, 2.856, 14.525], [9.602, 5.904, 23.729], [9.598, 8.626, 23.542], [4.35, 6.227, 25.543], [6.286, 3.656, 21.471], [7.849, 10.04, 24.029], [6.101, 2.13, 25.114], [7.515, 1.92, 21.73], [2.506, 0.541, 20.595], [7.572, 9.653, 21.871], [4.29, 7.462, 21.874], [2.601, 2.13, 25.113], [4.368, 0.231, 21.725], [2.599, 5.906, 23.729], [3.16, 2.48, 20.098], [9.441, 6.029, 18.984], [6.258, 0.47, 20.818], [7.851, 0.981, 25.549], [9.602, 7.372, 25.123], [0.851, 8.667, 25.499], [6.102, 7.375, 25.125], [4.616, 6.938, 18.895], [7.846, 8.666, 25.501], [9.802, 6.55, 14.702], [0.224, 7.448, 17.337], [9.581, 9.858, 14.051], [5.796, 9.513, 17.236], [2.052, 7.574, 14.846], [4.053, 6.067, 14.24], [6.942, 0.467, 17.135], [2.774, 8.968, 19.928], [8.817, 4.571, 16.193], [4.649, 4.462, 18.636], [0.288, 2.368, 17.106], [3.541, 7.819, 16.899], [5.849, 8.971, 20.08], [7.207, 0.433, 18.894], [2.709, 2.611, 17.451], [5.772, 1.797, 16.992], [4.131, 7.749, 15.24], [1.399, 10.332, 14.15], [9.36, 7.322, 18.185], [7.349, 10.153, 15.293], [8.077, 9.608, 14.063], [4.611, 8.056, 13.019], [1.553, 1.611, 17.506], [3.798, 9.585, 15.014], [0.77, 6.679, 15.701], [3.097, 5.535, 20.303], [9.586, 3.626, 20.32], [4.496, 5.627, 19.62], [1.368, 5.126, 16.018], [9.304, 8.552, 19.076], [9.306, 2.88, 15.854]]}, "structure_after_r2SCAN": {"cell_angstrom": [10.5, 10.5, 31.0], "elements": "O Si O O O O Si O O O Si O O O Si O O Si O Si O Si O O O Si O Si Si O Si Si O O O O Si O O O O O Si O O O O O Si Si Si Si O O O O O O O O Si O O Si Si Si O O Si O Si O O Hf O Hf Hf Hf Hf O Hf O Hf Hf O O Hf O Hf O Hf O Hf O O Hf O O O Hf O Hf O O O O O O O O O O Hf O O O O O O O O O O O Hf Hf Hf O Hf O O Hf O O O O Hf O Hf O Hf O O O O O O O O W O O O O O O O O O W O P O P O P O W O O P O O W", "tags": "010100001001101001000101011101000010001111011110110101011011111010010011112211221221121212112222111112212221122121222111122212211112121112222121111111111111111111111111111111", "positions_angstrom": [[2.121, 7.28, 5.451], [6.923, 8.396, 10.02], [10.264, 1.556, 8.186], [2.366, 0.313, 16.444], [2.691, 8.242, 7.94], [8.355, 8.876, 7.006], [4.831, 10.38, 6.335], [0.05, 10.174, 6.225], [5.891, 2.686, 13.296], [6.27, 8.581, 8.573], [0.687, 0.964, 6.962], [3.214, 8.951, 11.226], [1.502, 2.646, 10.116], [10.127, 7.461, 5.822], [2.027, 7.864, 11.472], [0.096, 8.623, 8.238], [5.405, 4.219, 6.601], [6.184, 5.488, 10.198], [1.073, 3.748, 7.791], [0.381, 2.865, 8.945], [3.674, 9.359, 5.756], [8.242, 3.099, 10.673], [3.021, 3.514, 5.928], [8.225, 9.317, 10.247], [0.8, 4.905, 5.467], [4.288, 6.408, 12.618], [7.326, 4.904, 14.156], [4.53, 1.816, 13.08], [0.868, 6.426, 6.035], [5.198, 5.651, 11.521], [1.425, 3.586, 6.216], [3.498, 0.993, 8.557], [4.831, 1.484, 5.861], [4.603, 10.494, 7.927], [7.926, 1.479, 10.592], [6.742, 6.724, 6.844], [9.913, 8.779, 6.776], [4.023, 2.496, 8.159], [3.353, 0.852, 10.122], [3.728, 1.52, 14.474], [10.029, 0.172, 11.61], [8.314, 3.394, 12.269], [6.857, 8.356, 7.087], [7.161, 6.801, 10.277], [2.753, 6.559, 12.146], [9.565, 3.447, 9.776], [3.569, 2.592, 12.008], [1.055, 6.288, 7.653], [2.984, 0.143, 14.929], [7.364, 3.366, 13.594], [1.317, 7.613, 8.543], [0.671, 10.182, 12.787], [0.813, 2.128, 5.812], [0.876, 8.602, 12.289], [2.126, 0.716, 7.705], [7.738, 10.202, 12.686], [4.797, 0.285, 12.533], [6.137, 9.443, 6.091], [1.691, 0.835, 12.126], [1.437, 7.295, 10.091], [4.611, 9.316, 11.93], [7.025, 4.099, 10.187], [8.112, 2.455, 14.71], [5.452, 5.758, 7.214], [8.503, 0.085, 11.228], [3.242, 7.932, 6.423], [4.287, 6.706, 6.607], [5.812, 9.029, 10.96], [4.372, 2.923, 6.616], [5.309, 5.519, 8.821], [2.445, 1.778, 11.118], [8.302, 8.047, 13.911], [1.815, 0.748, 18.79], [8.186, 6.387, 15.123], [3.103, 3.175, 23.457], [4.854, 4.59, 23.943], [4.87, 2.265, 18.444], [10.125, 1.91, 21.452], [4.853, 9.837, 23.956], [6.608, 5.702, 23.662], [6.756, 7.556, 21.507], [10.102, 3.172, 23.461], [1.353, 4.587, 23.943], [2.85, 7.665, 21.448], [9.017, 1.083, 16.653], [3.103, 0.45, 23.66], [10.073, 5.357, 20.917], [4.852, 8.463, 25.428], [10.053, 8.732, 21.084], [8.349, 3.214, 25.416], [4.907, 8.76, 18.559], [6.263, 7.298, 15.409], [10.104, 1.921, 25.045], [3.103, 8.423, 23.473], [4.85, 3.218, 25.414], [1.354, 9.835, 23.956], [10.092, 0.154, 20.623], [1.331, 4.628, 21.867], [1.651, 9.468, 21.764], [2.951, 3.527, 21.394], [6.277, 5.441, 20.482], [8.355, 4.587, 23.946], [1.353, 6.021, 25.474], [8.737, 7.011, 21.232], [4.854, 0.778, 25.473], [6.6, 3.177, 23.459], [6.601, 8.425, 23.473], [1.732, 1.778, 21.566], [8.389, 4.548, 21.892], [1.354, 0.777, 25.475], [1.356, 3.216, 25.414], [8.702, 7.076, 17.035], [3.104, 7.168, 25.052], [4.869, 3.922, 21.945], [8.359, 6.021, 25.476], [10.103, 0.444, 23.665], [6.606, 0.45, 23.662], [0.908, 7.054, 21.039], [4.614, 0.254, 18.938], [6.257, 2.187, 19.959], [10.756, 2.698, 14.396], [10.105, 5.7, 23.658], [10.102, 8.421, 23.471], [4.853, 6.022, 25.472], [6.782, 3.466, 21.395], [8.352, 9.835, 23.958], [6.604, 1.925, 25.043], [8.008, 1.738, 21.656], [2.966, 0.347, 20.525], [8.068, 9.458, 21.804], [4.798, 7.298, 21.794], [3.104, 1.926, 25.042], [4.856, 0.044, 21.661], [3.102, 5.702, 23.658], [3.623, 2.283, 20.048], [9.856, 5.827, 18.915], [6.744, 0.289, 20.748], [8.354, 0.776, 25.478], [10.105, 7.168, 25.052], [1.354, 8.463, 25.428], [6.605, 7.17, 25.054], [5.088, 6.769, 18.85], [8.349, 8.462, 25.43], [10.22, 6.375, 14.631], [0.669, 7.213, 17.288], [9.878, 10.024, 14.001], [6.314, 9.327, 17.206], [2.455, 7.481, 14.86], [4.389, 5.976, 14.184], [7.389, 0.319, 17.081], [3.261, 8.784, 19.87], [9.272, 4.365, 16.138], [5.087, 4.287, 18.626], [0.711, 2.205, 17.015], [4.02, 7.686, 16.864], [6.347, 8.809, 20.01], [7.693, 0.314, 18.834], [3.142, 2.428, 17.408], [6.219, 1.652, 16.947], [4.528, 7.663, 15.176], [1.77, 10.091, 14.096], [9.797, 7.118, 18.118], [7.624, 10.08, 15.163], [8.406, 9.584, 13.96], [4.775, 8.008, 12.991], [1.965, 1.452, 17.449], [4.202, 9.507, 15.01], [1.194, 6.489, 15.631], [3.571, 5.4, 20.287], [10.098, 3.427, 20.261], [4.971, 5.47, 19.591], [1.853, 4.948, 15.888], [9.751, 8.351, 19.0], [9.709, 2.691, 15.738]]}, "run_times": ["melt and quench of 2 cells with the learned potential PET-MAD, 64 runs (174 atoms): 2,220 to 6,675 s each on 4 vCPUs (AMD EPYC, Intel Xeon).", "r²SCAN relaxation, 128 runs (174 atoms): 137 to 687 s each on 16 vCPUs (AMD EPYC, Intel Xeon).", "HSE06 single point, 4 runs (174 atoms): 412 to 804 s each on 16 vCPUs (AMD EPYC, Intel Xeon)."]}